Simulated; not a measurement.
{"material": "amorphous Si₆₀Mg₄₀ oxynitride with 44% N", "family": "silicate glasses and oxynitrides", "design": {"base": "Si", "second": "Mg", "second_percent": 40, "third": null, "third_percent": 0, "fourth": null, "fourth_percent": 0, "nitrogen": 44}, "nominal_atomic_percent": {"Mg": 17.3, "N": 24.96, "O": 31.77, "Si": 25.96}, "method": "One cell of this glass, which learned potentials quenched from the melt and DFT then relaxed. One cell's values scatter about the glass's. Springs kept the hot anions from pairing. So fast a quench leaves more disorder than a real glass has, and the composition may really crystallise or unmix. VASP then calculated the cells in r²SCAN+rVV10 at one k-point, without spin. A cell counts as relaxed if no force is over 0.15 eV/Å. A learned potential proposes how the ions follow a strain or a field, and directions in which it slides are pinned. That can leave one cell's modulus a fifth too high. The moduli are Voigt's averages, an upper bound. Neighbours are counted within 1.32 times the cation's usual distance to its three nearest anions, and their means are over the cations. The mean bond length averages each kind of bond's median. The formation energy is from the elements' crystals and molecules, whose runs had their own cutoff and k-meshes, with no correction. The electrons' responses are plain r²SCAN's. The spectrum is of independent electrons on a finer mesh, with the empty bands raised by HSE06's shift. Tauc's line is fitted where α is 30,000 to 200,000 per cm, and no gap is given where it ends well below the cells' lowest transitions. The index is at 633 nm, from ε∞ in a finite field, with that spectrum's dispersion.", "check_against_measurements": {"summary": "Against measurements on dense films and bulk glasses of oxides and oxynitrides, this method's mean error, and its root-mean-square error in a change, were: density 1% low and 5% (45 cases); Young's modulus 18% low and 21% (29 cases); index 1% high and 3% (34 cases); dielectric constant κ 3% low and 37% (76 cases); Tauc gap 13% low and 23% (31 cases, and 1 with no value). Over amorphous materials of all sorts, they were 1% high and 2% for 50 bond lengths, and 1% high and 13% for 53 coordination numbers. No formation energy or thermal conductivity was compared.", "properties": {"density": {"bar": "met", "least_change_taken_as_resolved": "12%"}, "Young's modulus": {"bar": "missed, with an error in a change of 21% (23% among films), against a bar of 11% and 64% for predicting no change", "least_change_taken_as_resolved": "26%"}, "refractive index": {"bar": "missed, with an error in a change of 4.1% among films, against a bar of 3.5% and 19% for predicting no change", "least_change_taken_as_resolved": "7%"}, "dielectric constant κ": {"bar": "missed, with an error in a change of 37% (45% among films), against a bar of 15% and 90% for predicting no change", "least_change_taken_as_resolved": "45%"}, "Tauc gap": {"bar": "missed, with an error in a change of 23%, against a bar of 9% and 39% for predicting no change", "least_change_taken_as_resolved": "26%"}, "mean bond length": {"bar": "missed, with an error in a change of 2.7% among films, against a bar of 2% and 22% for predicting no change", "least_change_taken_as_resolved": "4%"}, "mean coordination number": {"bar": "missed, with an error in a change of 13% (15% among films), against a bar of 10% and 69% for predicting no change", "least_change_taken_as_resolved": "17%"}}}, "atoms_in_the_cell": {"Mg": 18, "N": 26, "O": 33, "Si": 27}, "density_g_per_cm3": 2.917, "youngs_modulus_gpa": 138.097, "mean_coordination": 4.267, "mean_bond_length_angstrom": 1.859, "formation_energy_ev_per_atom": -2.104, "static_dielectric_constant": 9.274, "refractive_index": 1.797, "tauc_gap_ev": 5.005, "bulk_modulus_gpa": 102.356, "shear_modulus_gpa": 54.15, "electronic_dielectric_constant": 3.156, "hse06_gap_between_levels_at_gamma_ev": 4.231, "failures": [], "structure_from_the_learned_potential": {"cubic_cell_side_angstrom": 10.605, "positions_angstrom": {"Mg": [[3.092, 4.051, 4.842], [6.957, 10.356, 5.591], [1.896, 6.532, 5.73], [10.011, 9.019, 1.914], [2.13, 10.11, 8.262], [7.732, 1.546, 8.004], [4.616, 1.453, 6.832], [10.104, 10.054, 9.726], [7.081, 7.392, 6.283], [4.664, 6.306, 3.46], [9.785, 5.636, 1.391], [9.518, 1.729, 5.127], [6.535, 3.575, 1.768], [4.9, 8.671, 0.433], [0.686, 5.608, 9.238], [8.565, 5.052, 7.006], [4.213, 8.384, 5.606], [1.66, 6.229, 2.793]], "N": [[5.436, 4.535, 10.415], [1.525, 1.753, 1.765], [6.338, 9.605, 9.856], [4.549, 7.06, 9.894], [9.464, 1.342, 9.279], [2.053, 2.275, 4.76], [3.714, 10.442, 1.238], [1.825, 7.478, 9.574], [5.027, 2.831, 8.222], [10.068, 3.684, 5.221], [0.91, 9.667, 0.68], [0.474, 0.185, 5.561], [2.38, 10.386, 3.523], [0.171, 6.299, 4.419], [6.223, 1.26, 2.356], [4.677, 2.405, 0.461], [1.721, 1.0, 9.63], [0.61, 4.416, 2.427], [8.481, 2.519, 1.418], [0.765, 2.363, 7.352], [6.658, 3.651, 3.837], [0.06, 3.307, 10.326], [6.577, 8.554, 1.694], [5.923, 5.56, 7.856], [3.372, 6.811, 7.269], [8.129, 1.095, 3.897]], "O": [[7.329, 2.706, 9.704], [9.51, 8.497, 5.772], [4.339, 8.527, 3.556], [7.15, 6.492, 10.174], [2.946, 5.891, 4.16], [7.882, 5.825, 5.381], [2.468, 4.136, 0.487], [4.468, 4.697, 2.219], [5.73, 1.312, 5.2], [1.888, 4.64, 6.29], [3.877, 1.976, 2.935], [5.258, 6.718, 5.412], [2.154, 8.562, 5.554], [10.361, 4.85, 7.701], [8.401, 7.001, 7.895], [6.648, 6.345, 3.174], [5.843, 8.718, 7.018], [6.933, 8.671, 4.585], [3.892, 9.245, 8.614], [8.825, 5.022, 3.072], [4.726, 4.325, 6.091], [0.139, 9.597, 7.943], [8.647, 0.274, 6.618], [8.476, 10.363, 1.287], [2.803, 8.023, 1.658], [8.815, 7.827, 3.109], [9.624, 6.041, 10.116], [8.78, 8.518, 10.281], [7.4, 3.381, 6.972], [2.867, 0.608, 6.801], [6.031, 0.435, 7.685], [0.296, 8.876, 3.692], [0.458, 7.182, 1.425]], "Si": [[7.122, 7.972, 3.149], [1.393, 9.648, 4.652], [5.603, 9.626, 8.361], [4.675, 1.252, 1.689], [3.372, 7.507, 8.816], [8.512, 7.009, 9.482], [6.592, 1.964, 3.994], [5.65, 2.954, 9.743], [3.353, 9.337, 2.589], [0.493, 3.922, 6.584], [1.622, 1.427, 6.154], [7.424, 9.262, 0.447], [7.437, 5.102, 4.014], [8.961, 2.498, 10.438], [4.678, 5.936, 6.697], [7.959, 1.112, 2.19], [5.733, 5.972, 9.552], [4.083, 4.062, 0.812], [2.36, 1.505, 3.31], [10.286, 4.702, 3.889], [1.521, 8.069, 0.524], [1.111, 3.358, 1.178], [9.914, 7.708, 4.375], [1.925, 0.469, 0.615], [9.956, 9.897, 6.578], [0.48, 2.025, 9.075], [5.886, 3.897, 7.278]]}}, "structure_relaxed_by_dft": {"cubic_cell_side_angstrom": 10.592, "positions_angstrom": {"Mg": [[3.092, 4.047, 4.87], [7.017, 10.445, 5.468], [1.887, 6.518, 5.738], [9.993, 8.985, 1.903], [2.13, 10.088, 8.271], [7.702, 1.502, 7.994], [4.604, 1.409, 6.799], [10.095, 10.034, 9.72], [7.1, 7.42, 6.264], [4.65, 6.292, 3.47], [9.78, 5.596, 1.354], [9.519, 1.736, 5.13], [6.548, 3.627, 1.736], [4.902, 8.673, 0.426], [0.704, 5.656, 9.162], [8.526, 5.061, 7.011], [4.22, 8.347, 5.622], [1.672, 6.235, 2.793]], "N": [[5.456, 4.507, 10.412], [1.524, 1.751, 1.765], [6.33, 9.664, 9.852], [4.558, 7.044, 9.898], [9.453, 1.32, 9.264], [2.065, 2.268, 4.766], [3.708, 10.412, 1.237], [1.827, 7.467, 9.568], [5.06, 2.762, 8.208], [10.052, 3.683, 5.202], [0.909, 9.65, 0.678], [0.473, 0.179, 5.548], [2.391, 10.375, 3.527], [0.174, 6.295, 4.409], [6.218, 1.281, 2.342], [4.637, 2.385, 0.445], [1.726, 0.999, 9.621], [0.615, 4.414, 2.417], [8.49, 2.531, 1.422], [0.755, 2.352, 7.34], [6.616, 3.704, 3.805], [0.049, 3.286, 10.315], [6.566, 8.582, 1.692], [5.923, 5.511, 7.869], [3.369, 6.786, 7.275], [8.094, 1.128, 3.912]], "O": [[7.327, 2.672, 9.699], [9.496, 8.495, 5.762], [4.34, 8.501, 3.567], [7.161, 6.477, 10.174], [2.936, 5.877, 4.176], [7.89, 5.847, 5.371], [2.46, 4.126, 0.456], [4.429, 4.712, 2.207], [5.696, 1.363, 5.169], [1.87, 4.634, 6.305], [3.872, 1.97, 2.922], [5.266, 6.681, 5.408], [2.156, 8.539, 5.548], [10.316, 4.833, 7.695], [8.393, 7.019, 7.88], [6.627, 6.377, 3.17], [5.784, 8.547, 7.118], [6.903, 8.697, 4.605], [3.879, 9.234, 8.654], [8.813, 5.047, 3.055], [4.708, 4.3, 6.108], [0.142, 9.583, 7.939], [8.648, 0.284, 6.605], [8.482, 10.37, 1.297], [2.784, 7.999, 1.679], [8.785, 7.854, 3.122], [9.643, 6.053, 10.078], [8.762, 8.522, 10.275], [7.406, 3.353, 6.953], [2.854, 0.583, 6.804], [6.042, 0.345, 7.56], [0.3, 8.863, 3.682], [0.438, 7.171, 1.426]], "Si": [[7.091, 8.002, 3.154], [1.4, 9.63, 4.646], [5.595, 9.58, 8.353], [4.669, 1.245, 1.679], [3.38, 7.49, 8.817], [8.511, 7.016, 9.47], [6.554, 2.025, 3.971], [5.644, 2.919, 9.74], [3.357, 9.319, 2.596], [0.471, 3.909, 6.577], [1.62, 1.418, 6.15], [7.413, 9.291, 0.45], [7.426, 5.134, 3.998], [8.953, 2.476, 10.423], [4.686, 5.92, 6.709], [7.952, 1.135, 2.198], [5.739, 5.953, 9.557], [4.072, 4.052, 0.803], [2.357, 1.507, 3.308], [10.275, 4.705, 3.878], [1.513, 8.052, 0.532], [1.105, 3.355, 1.169], [9.899, 7.699, 4.368], [1.922, 0.463, 0.617], [9.951, 9.887, 6.569], [0.482, 2.015, 9.064], [5.886, 3.859, 7.267]]}}, "run_times": ["melt and quench on the learned potential PET-MAD-S 1.6 (with VASP's single points, to correct its pressure), 6 runs (97 to 104 atoms): 6,224 to 9,276 s each on 4 vCPUs (AMD EPYC).", "r²SCAN+rVV10 relaxation in VASP, 6 runs (97 to 104 atoms): 316 to 969 s each on 16 vCPUs (AMD EPYC).", "r²SCAN response to a field in VASP, 4 runs (97 to 104 atoms): 588 to 2,348 s each on 16 vCPUs (AMD EPYC).", "r²SCAN+rVV10 force constants in VASP, 4 runs (97 to 104 atoms): 449 to 1,016 s each on 16 vCPUs (AMD EPYC, Intel Xeon).", "r²SCAN+rVV10 elastic constants in VASP, 6 runs (97 to 104 atoms): 409 to 961 s each on 16 vCPUs (AMD EPYC).", "HSE06 levels in VASP, 4 runs (97 to 104 atoms): 154 to 231 s each on 16 vCPUs (AMD EPYC).", "r²SCAN optical spectrum in VASP, 4 runs (97 to 104 atoms): 314 to 668 s each on 16 vCPUs (AMD EPYC, Intel Xeon)."]}